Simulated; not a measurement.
{"formula": "CsKLiBi", "space_group": "R3m", "property": "relaxed structure and formation energy", "method": {"name": "r²SCAN+rVV10", "program": "dft"}, "notes": ["A learned potential took the relaxation's first steps, and DFT finished it. No distortion of lower symmetry was looked for, except any that an order of spins or orbitals brings, so the crystal may be unstable against one.", "The hull is built from a list of measured and predicted phases of these elements, in the same method. Most of those were relaxed by a learned potential and then loosely by DFT, which in a few left the potential's cell as it was.", "Without spin–orbit coupling, which lowers free atoms of Tl, Pb, Bi and Po, the cohesive energy is too high.", "The formation energy is relative to bcc Cs, bcc K, bcc Li and rhombohedral Bi.", "Our list of phases has no other structure of this formula, so none was compared.", "Without spin–orbit coupling, the gap in r²SCAN+rVV10 of a compound of Pb, Bi or Po can be far wider than the real one, as it is in PbTe and Bi₂Te₃.", "With spin–orbit coupling a gap in r²SCAN+rVV10 is usually too narrow, so it needn't be nearer the real one than the gap without."], "caution": "Some of these results are doubtful; see the notes after them.", "structure": {"cell": {"a": 5.349, "c": 20.23}, "sites": [["Cs", "3a", 0, 0, 0], ["K", "3a", 0, 0, 0.1999], ["Li", "3a", 0, 0, 0.4511], ["Bi", "3a", 0, 0, 0.7835]], "relaxed_in": "r²SCAN+rVV10", "before_relaxation": {"source": "a calculated one from the Alexandria database", "space_group": "R3m", "cell": {"a": 5.363, "c": 22.074}, "sites": [["Cs", "3a", 0, 0, 0], ["K", "3a", 0, 0, 0.1884], ["Li", "3a", 0, 0, 0.444], ["Bi", "3a", 0, 0, 0.7769]]}}, "values": {"formation_energy_eV_per_atom": -0.488, "energy_above_hull_meV_per_atom": 98, "cohesive_energy_eV_per_atom": 1.95, "band_gap_eV": 0.35, "gap_is_direct": false, "least_direct_gap_eV": 0.36, "density_g_per_cm3": 3.86, "volume_Å3_per_atom": 41.77, "magnetic_order": "none", "formation_energy_with_spin_orbit_eV_per_atom": -0.481, "band_gap_with_spin_orbit_eV": 0.0, "states_at_fermi_level_with_spin_orbit_per_eV_per_atom": 0.011, "dimensions_of_bonding": 3, "is_polar": true, "nearest_neighbours_Å": {"Li–Bi": 3.09, "K–Li": 3.51, "Cs–Bi": 3.89}, "neighbours": {"Cs": "4 Bi (3 at 3.89 and 1 at 4.38 Å), 3 Li at 3.90 Å and 4 K (1 at 4.04 and 3 at 4.10 Å)", "K": "3 Li at 3.51 Å, 3 Bi at 3.52 Å and 4 Cs (1 at 4.04 and 3 at 4.10 Å)", "Li": "3 Bi at 3.09 Å, 3 K at 3.51 Å and 3 Cs at 3.90 Å", "Bi": "3 Li at 3.09 Å, 3 K at 3.52 Å and 4 Cs (3 at 3.89 and 1 at 4.38 Å)"}, "lowest_mixture_of_other_formulas": [{"formula": "CsK2Bi", "space_group": "Fm-3m", "share_of_atoms": 0.5, "formation_energy_eV_per_atom": -0.552, "structure_is_from": "the Materials Project"}, {"formula": "CsLi2Bi", "space_group": "Pmmn", "share_of_atoms": 0.5, "formation_energy_eV_per_atom": -0.619, "structure_is_from": "OQMD"}], "energy_above_that_mixture_meV_per_atom": 98}, "notes_on_the_results": {"notes": ["The values with spin–orbit coupling rest on a further run, with no atom moved. All the others leave it out. The states at the Fermi level that it has with the coupling are averaged over about 0.1 eV, and the mesh of k-points doesn't resolve so few. The states vary steeply with energy near the Fermi level, so their average can be far from the density at that level itself.", "With a gap as narrow as this crystal's, r²SCAN+rVV10 can put the wrong valley lowest, as it does in Ge.", "No moments survive from a start with parallel spins.", "The band gap is indirect, from the zone-boundary point k = (0, 0, 1.5) to Γ. The least direct gap lies at Γ. Here k is in the reciprocal axes of the conventional cell.", "With spin–orbit coupling it has no gap, as the valence and conduction bands touch."], "on_the_method": {"known_error": "On compounds with a large volume per atom in our tests, it missed measured formation enthalpies by 0.06 eV per atom and volumes by 1.7% on average. Its competing phases and elements may have used any of our builds. Put on one zero, their energies agreed within 0.13 meV per atom in nine of ten, but about one magnetic run in fifty ended in another state."}}, "run_times": {"relaxation_and_ground_state": ["The learned potential PET-MAD, first guess at the structure, which DFT may not use (4 atoms): 13 s on 4 vCPUs (AMD EPYC).", "r²SCAN+rVV10 single point, 4 runs (4 atoms, 108 k-points): from 8 s to 11 s (spin-polarised, light settings) on 4 vCPUs (Intel Xeon), summing to 37 s.", "r²SCAN+rVV10 relaxation, 2 runs (4 atoms): 18 s (108 k-points, 7 steps) and 18 s (245 k-points, 3 steps) on 4 vCPUs (Intel Xeon).", "r²SCAN+rVV10 single point with band energies, 2 runs (4 atoms, 196 k-points): 12 s (bands at 13 k-points) and 17 s (bands at 91 k-points) on 4 vCPUs (Intel Xeon).", "r²SCAN+rVV10+SOC single point with band energies (4 atoms, 108 k-points, bands at 9 k-points): 16 s on 4 vCPUs (Intel Xeon).", "r²SCAN+rVV10+SOC single point with density of states (4 atoms, 1,024 k-points): 32 s on 16 vCPUs (Intel Xeon).", "Together these used 17 vCPU-minutes."]}}